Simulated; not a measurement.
{"series": "Binding of C₃H₄N₂, to give In(III) with n × imidazole, at a net charge of +3", "what_changes": "the number of ligands, n", "about": "These values are gathered from the members' own records, and the series may have further members that aren't given here. A pair of members is compared in the methods that have both. The methods disagree on it if two put it in opposite orders, each by more than any stated margin, and it's otherwise too close to tell if one is within that margin. Signs are counted likewise. A percentage is null where the mean size is within the margin. Agreement between methods doesn't show that they're right.", "quantities": [{"quantity": "log₁₀ K of binding, with 12 outer waters", "methods_and_checks": ["Single points in def2-TZVPD and SMD water, with any CCSD(T) in a local approximation (DLPNO) and near its basis limit, on B3LYP-D4's structures and vibrations of the lowest forms that a learned potential proposed, at 25 °C. Any CCSD(T) has ωB97M-V's outer waters. All methods share their arrangements, which scatter by about 6 kJ/mol a solute, so small differences between members may be chance. Against 553 binding constants that were measured, or follow from measured constants, ωB97M-V's values with 12 outer waters were 2.5 powers of ten off on average (50% of their mean size), with a mean error of +1.8. The other methods' average misses were: PBE0-D3(BJ) 3.3, r²SCAN-D4 2.9, CCSD(T) 2.5 (on 131). Between like-charged cases that differ only in the ion or the ligand, the 2741 changes were off by 67% of their measured mean size, and 92% of the 1754 of a power of ten or more had the right sign. Within one oxidation state, the 2708 changes were off by 67% of their measured mean size, and 92% of the 1736 of a power of ten or more had the right sign. The check of ωB97M-V, whose marks were 2 powers of ten, 50% and 85%, was missed."], "members": [{"member": "n = 1", "note": "[In(H₂O)₆]³⁺ + C₃H₄N₂ ⇌ [In(C₃H₄N₂)(H₂O)₅]³⁺ + H₂O.", "ωB97M-V": 6.3, "PBE0-D3(BJ)": 5.8, "r²SCAN-D4": 5.3, "CCSD(T)": 6.7}, {"member": "n = 2", "note": "[In(C₃H₄N₂)(H₂O)₅]³⁺ + C₃H₄N₂ ⇌ [In(C₃H₄N₂)₂(H₂O)₄]³⁺ + H₂O.", "ωB97M-V": 4.1, "PBE0-D3(BJ)": 4.2, "r²SCAN-D4": 3.0}, {"member": "n = 3", "note": "[In(C₃H₄N₂)₂(H₂O)₄]³⁺ + C₃H₄N₂ ⇌ [In(C₃H₄N₂)₃(H₂O)₃]³⁺ + H₂O.", "ωB97M-V": 2.6, "PBE0-D3(BJ)": 2.5, "r²SCAN-D4": 1.9}], "agreement": {"margin": 0.5, "all methods": {"on_each_member's_sign": {"agree": 3, "disagree": 0}, "on_each_pair's_order": {"agree": 3, "disagree": 0}}, "PBE0-D3(BJ) against ωB97M-V": {"on_each_member's_sign": {"agree": 3, "disagree": 0}, "on_each_pair's_order": {"agree": 3, "disagree": 0}, "mean_difference": -0.167, "mean_absolute_difference_as_percent_of_the_mean_size": 5.4, "mean_absolute_difference_in_changes_between_members_as_percent_of_their_mean_size": 16.2}, "r²SCAN-D4 against ωB97M-V": {"on_each_member's_sign": {"agree": 3, "disagree": 0}, "on_each_pair's_order": {"agree": 3, "disagree": 0}, "mean_difference": -0.933, "mean_absolute_difference_as_percent_of_the_mean_size": 21.5, "mean_absolute_difference_in_changes_between_members_as_percent_of_their_mean_size": 10.8}}}, {"quantity": "log₁₀ K of binding, with no outer waters", "methods_and_checks": ["Single points in def2-TZVPD and SMD water, with any CCSD(T) in a local approximation (DLPNO) and near its basis limit, on B3LYP-D4's structures and vibrations of the lowest forms that a learned potential proposed, at 25 °C. Each species' form was chosen by ωB97M-V, allowing for outer waters, and so needn't be its lowest without them, or in another method. Against 553 binding constants that were measured, or follow from measured constants, ωB97M-V's values with no outer waters were 9.3 powers of ten off on average (185% of their mean size), with a mean error of +9.3. The other methods' average misses were: PBE0-D3(BJ) 10.0, r²SCAN-D4 10.1, LC-ωPBE-D3(BJ) 10.4, CCSD(T) 9.1 (on 188). Between like-charged cases that differ only in the ion or the ligand, the 2741 changes were off by 121% of their measured mean size, and 93% of the 1754 of a power of ten or more had the right sign. Within one oxidation state, the 2708 changes were off by 120% of their measured mean size, and 93% of the 1736 of a power of ten or more had the right sign. The check of ωB97M-V, whose marks were 2 powers of ten, 50% and 85%, was missed."], "members": [{"member": "n = 1", "note": "[In(H₂O)₆]³⁺ + C₃H₄N₂ ⇌ [In(C₃H₄N₂)(H₂O)₅]³⁺ + H₂O.", "ωB97M-V": 6.7, "PBE0-D3(BJ)": 7.2, "r²SCAN-D4": 6.3, "LC-ωPBE-D3(BJ)": 7.8, "CCSD(T)": 7.0}, {"member": "n = 2", "note": "[In(C₃H₄N₂)(H₂O)₅]³⁺ + C₃H₄N₂ ⇌ [In(C₃H₄N₂)₂(H₂O)₄]³⁺ + H₂O.", "ωB97M-V": 4.5, "PBE0-D3(BJ)": 5.0, "r²SCAN-D4": 4.3, "LC-ωPBE-D3(BJ)": 5.8}, {"member": "n = 3", "note": "[In(C₃H₄N₂)₂(H₂O)₄]³⁺ + C₃H₄N₂ ⇌ [In(C₃H₄N₂)₃(H₂O)₃]³⁺ + H₂O.", "ωB97M-V": 5.7, "PBE0-D3(BJ)": 5.8, "r²SCAN-D4": 4.9, "LC-ωPBE-D3(BJ)": 6.6}], "agreement": {"margin": 0.5, "all methods": {"on_each_member's_sign": {"agree": 3, "disagree": 0}, "on_each_pair's_order": {"agree": 3, "disagree": 0}}, "PBE0-D3(BJ) against ωB97M-V": {"on_each_member's_sign": {"agree": 3, "disagree": 0}, "on_each_pair's_order": {"agree": 3, "disagree": 0}, "mean_difference": 0.367, "mean_absolute_difference_as_percent_of_the_mean_size": 6.5, "mean_absolute_difference_in_changes_between_members_as_percent_of_their_mean_size": 18.2}, "r²SCAN-D4 against ωB97M-V": {"on_each_member's_sign": {"agree": 3, "disagree": 0}, "on_each_pair's_order": {"agree": 3, "disagree": 0}, "mean_difference": -0.467, "mean_absolute_difference_as_percent_of_the_mean_size": 8.3, "mean_absolute_difference_in_changes_between_members_as_percent_of_their_mean_size": 27.3}, "LC-ωPBE-D3(BJ) against ωB97M-V": {"on_each_member's_sign": {"agree": 3, "disagree": 0}, "on_each_pair's_order": {"agree": 3, "disagree": 0}, "mean_difference": 1.1, "mean_absolute_difference_as_percent_of_the_mean_size": 19.5, "mean_absolute_difference_in_changes_between_members_as_percent_of_their_mean_size": 18.2}}}, {"quantity": "the product's shortest bond from the centre to that ligand, in Å", "methods_and_checks": ["B3LYP-D4 in C-PCM water, with no outer waters. Each species' form was chosen by ωB97M-V, allowing for outer waters, and so needn't be its lowest without them, or in another method."], "members": [{"member": "n = 1", "note": "In [In(C₃H₄N₂)(H₂O)₅]³⁺.", "B3LYP-D4": 2.156}, {"member": "n = 2", "note": "In [In(C₃H₄N₂)₂(H₂O)₄]³⁺.", "B3LYP-D4": 2.164}, {"member": "n = 3", "note": "In [In(C₃H₄N₂)₃(H₂O)₃]³⁺.", "B3LYP-D4": 2.192}]}]}